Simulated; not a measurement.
{"formula": "Cu2ZnGeSe4", "space_group": "I-4", "property": "elastic stiffness", "method": {"name": "r²SCAN, from the stresses under strains of about 1% with the atoms relaxed, at 0 K", "program": "dft", "known_error": "In our tests of r²SCAN on semiconductors and insulators without moments, the bulk modulus was typically 6% from the measured one (167 crystals), and the shear modulus 4%, mostly too high (57)."}, "notes": ["The constants are the independent ones, in Voigt's notation, with x along a and y in the plane of a and b.", "The first three moduli are a polycrystal's, as Hill's means of Reuss's and Voigt's bounds, and they give the sound speeds and the Debye temperature. The hydrostatic bulk modulus is a single crystal's, in the limit of zero pressure. The minimum conductivity is Cahill's estimate of what vibrations alone would carry in the same solid fully disordered, at high temperature, and isn't the crystal's.", "An elastically stable crystal can still have unstable vibrations.", "The remaining notes are on the crystal's structure and ground state.", "r²SCAN puts Cu's and Ag's filled d levels too high, so such a compound's gap is typically 0.6 to 1.1 eV too narrow, and can close."], "structure": {"cell": {"a": 5.599, "c": 11.109}, "sites": [["Cu", "2a", 0, 0, 0], ["Cu", "2c", 0, 0.5, 0.25], ["Zn", "2b", 0, 0, 0.5], ["Ge", "2d", 0, 0.5, 0.75], ["Se", "8g", 0.2462, 0.2452, 0.1256]], "relaxed_in": "r²SCAN", "starting_structure": "a calculated one from the Open Quantum Materials Database"}, "values": {"bulk_modulus_GPa": 67.9, "shear_modulus_GPa": 30.7, "young_modulus_GPa": 80.0, "poisson_ratio": 0.3, "elastically_stable": true, "elastic_constants_GPa": {"C11": 93.5, "C12": 54.6, "C13": 55.4, "C33": 93.1, "C44": 42.0, "C66": 42.4, "C16": 0.4}, "density_g_per_cm3": 5.54, "hydrostatic_bulk_modulus_GPa": 67.9, "bulk_modulus_bounds_GPa": [67.9, 67.9], "shear_modulus_bounds_GPa": [28.4, 32.9], "universal_anisotropy_index": 0.79, "bulk_over_shear_modulus": 2.21, "young_moduli_along_x_y_z_GPa": [52.8, 52.8, 51.7], "linear_compressibilities_along_x_y_z_per_TPa": [4.93, 4.93, 4.88], "longitudinal_sound_speed_km_per_s": 4.43, "transverse_sound_speed_km_per_s": 2.35, "mean_sound_speed_km_per_s": 2.63, "debye_temperature_K": 280, "minimum_lattice_thermal_conductivity_W_per_m_K": 0.65}, "measured": ["Measured on Cu2ZnGeSe4 (I-42m): Debye temperature 260 K (polycrystal, from elastic constants, from ultrasonic pulse-echo speeds of sound).", "Measured on Cu2ZnGeSe4 (tetragonal stannite, I-42m): density 5.5 g/cm³ (observed).", "Measured on Cu2ZnGeSe4 (stannite, I-42m): density 5.52 g/cm³ (X-ray).", "Measured on Cu2ZnGeSe4 (tetragonal): density 5.52 g/cm³ (calculated from X-ray cell)."], "ground_state": {"method": "r²SCAN", "program": "dft", "energy_above_hull_meV_per_atom": 3, "magnetic_order": "none"}, "run_times": {"this_property": ["r²SCAN relaxation in a fixed cell for the elastic constants, 4 runs (8 atoms, 12×12×12 k-mesh): from 3.1 min (4 steps) to 9.7 min (5 steps) on 16 vCPUs (AMD EPYC), summing to 23 min."]}}